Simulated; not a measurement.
{"formula": "Na2In2SiS6", "space_group": "Cc", "property": "an insulator's gap by self-consistent GW, with excitons in the screening", "method": {"name": "QSGW with the vertex, starting from the crystal as relaxed in r²SCAN", "program": "VASP 6.6.1; our DFT code", "as_run": ["QSGW with the vertex, by VASP on top of our DFT code's G₀W₀, on the structure that r²SCAN relaxed in our DFT code, without spin–orbit coupling or phonons. Starting from HSE06, the levels and orbitals are iterated in both G and the screening, first plainly and then with the attraction between electrons and holes in the screening."], "by_quantity": ["band gap, least direct gap: QSGW with the vertex"], "in_general": "Quasiparticle self-consistent GW, with a vertex that adds the attraction between electrons and holes to its screening, and so removes most of plain QSGW's excess. A like method missed measured gaps by 0.3 eV on average over 101 crystals (Großmann and colleagues, 2025). Spin–orbit coupling and phonons, which both narrow gaps, are left out. Our DFT code calculates the first step and VASP the further cycles. Our own scripts extrapolate the first step in plane waves and k-points, add the cycles' change, corrected for their coarse mesh, and interpolate onto denser bands.", "caveats": ["The vertex's step is from 3 k-points, with 80 filled bands and 41 empty ones. The numerical error is about ±0.36 eV, its largest part from the vertex's bands and cycles.", "Those differ slightly, which adds to the error of any difference between the runs, and can by itself fail a check."]}, "notes": ["QSGW with the vertex, by VASP on top of our DFT code's G₀W₀, on the structure that r²SCAN relaxed in our DFT code, without spin–orbit coupling or phonons. Starting from HSE06, the levels and orbitals are iterated in both G and the screening, first plainly and then with the attraction between electrons and holes in the screening.", "The attraction between electrons and holes makes the electrons screen more strongly, and that is what narrows the gap."], "values": {"band_gap_by_QSGW_with_the_vertex_in_eV": 4.5, "least_direct_gap_by_QSGW_with_the_vertex_in_eV": 4.5}, "structure": {"cell": {"a": 12.023, "b": 7.901, "c": 12.318, "beta": 108.26}, "sites": [["Na", "4a", 0, 0.0718, 0], ["Na", "4a", 0.2199, 0.2915, 0.6811], ["In", "4a", 0.0433, 0.4116, 0.3175], ["In", "4a", 0.3606, 0.0524, 0.0157], ["Si", "4a", 0.2978, 0.2176, 0.2592], ["S", "4a", 0.0235, 0.279, 0.4901], ["S", "4a", 0.2235, 0.0071, 0.3188], ["S", "4a", 0.2243, 0.2354, 0.079], ["S", "4a", 0.256, 0.4432, 0.3359], ["S", "4a", 0.421, 0.2045, 0.6333], ["S", "4a", 0.4841, 0.2181, 0.3083]], "relaxed_in": "r²SCAN", "starting_structure": "a measured one from the Crystallography Open Database"}, "notes_on_the_results": {"notes": ["Band gap by QSGW with the vertex: 4.50 eV, direct, at Γ. Other k-points, in another valley or along a flat band, lie so near an edge in energy that whether the gap is direct is too close to tell. Taken at face value, the valence band is 0.05 eV lower at the zone-boundary point k = (0.5, 0.5, −0.5) than at Γ. Here k is in the reciprocal axes of the conventional cell.", "Between the two edge states HSE06 gives a gap of 3.46 eV, one step of GW from it gives 4.40, QSGW gives 4.84 and QSGW with the vertex gives 4.50.", "Spin–orbit coupling changes r²SCAN's gap by under 0.02 eV, which isn't included."], "on_the_method": {"uncertainty_of_the_calculation": {"band gap": "0.36 eV"}}}, "run_times": {"this_calculation": ["Our DFT code, G₀W₀@HSE06 quasiparticle energies with their ground state (22 atoms, 4 k-points, 1,346 bands, 100 eV screening cutoff): 37 s on 16 vCPUs (Intel Xeon).", "Our DFT code, G₀W₀@HSE06 quasiparticle energies with their ground state (22 atoms, 15 k-points, 1,346 bands, 100 eV screening cutoff): 84 s on 60 vCPUs (AMD EPYC).", "Our DFT code, G₀W₀@r²SCAN quasiparticle energies with their ground state (22 atoms, 2 k-points, 1,346 bands, 100 eV screening cutoff): 21 s on 4 vCPUs (AMD EPYC).", "Our DFT code, G₀W₀@r²SCAN quasiparticle energies with their ground state, 2 runs (22 atoms, 2 k-points): 2.3 min (1,458 bands, 105 eV screening cutoff) and 7.0 min (2,774 bands, 165 eV screening cutoff) on 16 vCPUs (AMD EPYC).", "Our DFT code, G₀W₀@r²SCAN quasiparticle energies with their ground state (22 atoms, 2 k-points, 5,390 bands, 260 eV screening cutoff): 15 min on 60 vCPUs (AMD EPYC).", "Our DFT code, r²SCAN single point with band energies, 3 runs (22 atoms, 24 k-points): from 12 s (bands at 1 k-point) to 24 s (bands at 5 k-points) on 4 vCPUs (AMD EPYC), summing to 58 s.", "Our DFT code, r²SCAN+SOC single point with band energies (22 atoms, 24 k-points, with a search for the band edges over many further k-points): 2.8 min on 16 vCPUs (Intel Xeon)."]}}